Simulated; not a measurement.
{"material": "Pt(001) on B-ended TaB₂(0001) (aluminium diboride structure)", "family": "metal films on ceramics with which they would react", "design": {"metal": "Pt(001)", "substrate": "TaB2(0001):B"}, "interface": "Pt(001) on B-ended TaB₂(0001) (aluminium diboride structure)", "metal_structure": "fcc", "model": "A clean film on a clean face, at 0 K. It is strained to a common cell with at least six of its atoms to a layer, and never to a smaller one or a multiple of that, even where the two lattices match, so it usually meets the face at many different sites. The work of adhesion is the work to part them, or twice the metal's surface energy if that is less. The contact angle follows from it by the Young–Dupré equation.", "method": "r²SCAN+rVV10 with PAW at 450 eV, in the DFT code. The learned potential PET-MAD searched for the face's reconstruction and the film's placing, and DFT relaxed the lowest that it found, with the ceramic's lower half held and the film's outer layers rigid. There is no dipole correction. Each material's crystal and surface energy, and an insulator's band edges, were calculated once beforehand, and aren't among this design's timed runs.", "check_against_measurements": {"summary": "This method failed its check. On 45 pairs that would react, changes in the work of adhesion were 1.3 J/m² from those of liquid drops, mostly read at second hand, where 0.45 was allowed and predicting none gives 0.94. Under half of the large changes had the right sign. The drops' works were divided by 0.78, for temperature. A real drop lies on the products of its reaction, while this film lies on the unreacted crystal. The angle was not scored, and the height and any barrier are unchecked.", "properties": {}}, "work_of_adhesion_J_per_m2": 4.43, "work_to_part_J_per_m2": 4.43, "work_to_part_before_sides_relax_J_per_m2": 4.62, "work_to_part_by_PET_MAD_J_per_m2": 3.47, "contact_angle_degrees": 39, "metal_surface_energy_J_per_m2": 2.5, "ceramic_surface_energy_mean_of_both_faces_J_per_m2": 2.98, "first_layer_above_highest_ceramic_atom_angstrom": 1.86, "first_layer_to_nearest_ceramic_atom": {"Pt–B": {"least_angstrom": 2.1, "mean_angstrom": 2.12}, "Pt–Ta": {"least_angstrom": 3.87, "mean_angstrom": 3.9}}, "in_the_top_angstrom_of_a_cell_of_the_bare_face": "2 B", "area_angstrom2": 74.2, "film_principal_strains": [0.0006, -0.0372], "angle_as_laid_between_film_shortest_in_plane_bond_and_face_shortest_repeat_degrees": 0.0, "k_mesh": [5, 2, 1], "structure_relaxed_by_PET_MAD": {"cell_angstrom": [[4.629, 2.673, 0.0], [-9.259, 10.691, 0.0], [0.0, 0.0, 27.216]], "elements": ["B", "B", "B", "B", "B", "B", "B", "B", "B", "B", "B", "B", "B", "B", "B", "B", "B", "B", "Ta", "Ta", "Ta", "Ta", "Ta", "Ta", "Ta", "Ta", "Ta", "B", "B", "B", "B", "B", "B", "B", "B", "B", "B", "B", "B", "B", "B", "B", "B", "B", "B", "Ta", "Ta", "Ta", "Ta", "Ta", "Ta", "Ta", "Ta", "Ta", "B", "B", "B", "B", "B", "B", "B", "B", "B", "B", "B", "B", "B", "B", "B", "B", "B", "B", "Ta", "Ta", "Ta", "Ta", "Ta", "Ta", "Ta", "Ta", "Ta", "Pt", "Pt", "Pt", "Pt", "Pt", "Pt", "Pt", "Pt", "Pt", "Pt", "Pt", "Pt", "Pt", "Pt", "Pt", "Pt", "Pt", "Pt", "Pt", "Pt", "Pt", "Pt", "Pt", "Pt", "Pt", "Pt", "Pt", "Pt", "Pt", "Pt", "Pt", "Pt", "Pt", "Pt", "Pt", "Pt", "Pt", "Pt", "Pt", "Pt"], "positions_angstrom": [[-6.173, 8.904, 13.636], [-4.627, 6.241, 13.599], [-3.088, 8.906, 13.638], [1.55, 6.243, 13.586], [-1.554, 6.232, 13.698], [3.098, 3.562, 13.587], [-0.013, 3.552, 13.754], [-4.621, 11.577, 13.6], [1.538, 0.878, 13.693], [-4.626, 9.797, 13.636], [-3.093, 7.126, 13.599], [-6.171, 7.128, 13.637], [-1.555, 4.451, 13.587], [0.007, 7.135, 13.698], [-0.006, 1.77, 13.588], [1.556, 4.458, 13.754], [-7.717, 9.792, 13.599], [3.098, 1.779, 13.693], [-6.17, 10.686, 11.99], [-4.629, 8.017, 11.985], [-3.089, 10.695, 11.984], [-3.088, 5.346, 11.996], [-1.548, 8.025, 11.99], [-1.544, 2.673, 12.006], [-0.004, 5.349, 12.01], [-0.001, 0.001, 11.994], [1.543, 2.67, 12.01], [-6.174, 8.912, 10.326], [-4.629, 6.236, 10.326], [-3.086, 8.909, 10.327], [-3.086, 3.564, 10.331], [-1.542, 6.235, 10.337], [3.084, 3.566, 10.331], [-0.0, 3.565, 10.343], [-4.631, 11.584, 10.326], [1.541, 0.896, 10.336], [-4.631, 9.802, 10.326], [-3.086, 7.127, 10.326], [-6.172, 7.127, 10.327], [-1.543, 4.454, 10.331], [0.001, 7.124, 10.336], [-0.001, 1.784, 10.331], [1.542, 4.455, 10.343], [-7.716, 9.802, 10.326], [3.083, 1.786, 10.336], [-6.172, 10.691, 8.665], [-4.629, 8.018, 8.665], [-3.086, 10.691, 8.665], [-3.086, 5.346, 8.665], [-1.543, 8.018, 8.665], [-1.543, 2.673, 8.665], [0.0, 5.346, 8.665], [0.0, 0.0, 8.665], [1.543, 2.673, 8.665], [-6.174, 8.909, 7.003], [-4.63, 6.236, 7.003], [-3.087, 8.909, 7.003], [1.542, 6.236, 7.003], [-1.544, 6.236, 7.003], [3.085, 3.563, 7.003], [-0.001, 3.563, 7.003], [-4.63, 11.582, 7.003], [1.542, 0.89, 7.003], [-4.629, 9.801, 7.002], [-3.086, 7.128, 7.002], [-6.172, 7.128, 7.002], [-1.542, 4.455, 7.002], [0.001, 7.128, 7.002], [0.001, 1.782, 7.002], [1.544, 4.455, 7.002], [-7.715, 9.801, 7.002], [3.087, 1.782, 7.002], [-6.173, 10.691, 5.5], [-4.63, 8.018, 5.5], [-3.086, 10.691, 5.5], [-3.086, 5.345, 5.5], [-1.543, 8.018, 5.5], [-1.543, 2.673, 5.5], [-0.0, 5.345, 5.5], [4.629, 2.673, 5.5], [1.543, 2.673, 5.5], [-2.457, 6.933, 15.635], [-3.859, 9.359, 15.633], [-5.263, 11.786, 15.635], [-6.648, 14.183, 15.646], [-8.023, 16.563, 15.645], [-0.145, 8.268, 15.636], [-1.544, 10.695, 15.633], [-7.576, 10.451, 15.634], [-8.963, 12.845, 15.647], [-10.337, 15.226, 15.646], [-2.928, 5.07, 17.73], [-4.314, 7.469, 17.711], [-5.705, 9.877, 17.706], [-7.097, 12.289, 17.714], [-8.49, 14.701, 17.72], [-0.623, 6.422, 17.714], [-2.015, 8.834, 17.706], [-3.406, 11.243, 17.71], [-4.792, 13.643, 17.729], [-6.175, 16.039, 17.742], [-2.467, 6.951, 19.753], [-3.855, 9.357, 19.753], [-5.244, 11.762, 19.753], [-6.633, 14.168, 19.753], [-8.022, 16.573, 19.753], [-0.152, 8.288, 19.753], [-1.541, 10.693, 19.753], [-7.559, 10.426, 19.753], [-8.948, 12.831, 19.753], [-10.336, 15.237, 19.753], [-2.93, 5.08, 21.716], [-4.318, 7.486, 21.716], [-5.707, 9.891, 21.716], [-7.096, 12.297, 21.716], [-8.485, 14.702, 21.716], [-0.615, 6.417, 21.716], [-2.004, 8.822, 21.716], [-3.392, 11.228, 21.716], [-4.781, 13.633, 21.716], [-6.17, 16.039, 21.716]]}, "structure_relaxed_by_DFT": {"cell_angstrom": [[4.629, 2.673, 0.0], [-9.259, 10.691, 0.0], [0.0, 0.0, 27.216]], "elements": ["B", "B", "B", "B", "B", "B", "B", "B", "B", "B", "B", "B", "B", "B", "B", "B", "B", "B", "Ta", "Ta", "Ta", "Ta", "Ta", "Ta", "Ta", "Ta", "Ta", "B", "B", "B", "B", "B", "B", "B", "B", "B", "B", "B", "B", "B", "B", "B", "B", "B", "B", "Ta", "Ta", "Ta", "Ta", "Ta", "Ta", "Ta", "Ta", "Ta", "B", "B", "B", "B", "B", "B", "B", "B", "B", "B", "B", "B", "B", "B", "B", "B", "B", "B", "Ta", "Ta", "Ta", "Ta", "Ta", "Ta", "Ta", "Ta", "Ta", "Pt", "Pt", "Pt", "Pt", "Pt", "Pt", "Pt", "Pt", "Pt", "Pt", "Pt", "Pt", "Pt", "Pt", "Pt", "Pt", "Pt", "Pt", "Pt", "Pt", "Pt", "Pt", "Pt", "Pt", "Pt", "Pt", "Pt", "Pt", "Pt", "Pt", "Pt", "Pt", "Pt", "Pt", "Pt", "Pt", "Pt", "Pt", "Pt", "Pt"], "positions_angstrom": [[-6.175, 8.902, 13.598], [-4.628, 6.233, 13.561], [-3.094, 8.91, 13.6], [1.547, 6.237, 13.543], [-1.554, 6.229, 13.67], [3.088, 3.567, 13.543], [-0.015, 3.555, 13.72], [-4.632, 11.585, 13.562], [1.532, 0.885, 13.668], [-4.621, 9.799, 13.599], [-3.083, 7.124, 13.561], [-6.169, 7.135, 13.599], [-1.545, 4.451, 13.543], [0.012, 7.134, 13.67], [-0.003, 1.782, 13.543], [1.558, 4.463, 13.72], [-7.716, 9.804, 13.561], [3.098, 1.789, 13.669], [-6.167, 10.682, 11.946], [-4.624, 8.01, 11.943], [-3.091, 10.699, 11.943], [-3.083, 5.342, 11.953], [-1.548, 8.027, 11.946], [-1.543, 2.673, 11.962], [-0.002, 5.351, 11.956], [-0.002, 0.004, 11.953], [1.546, 2.668, 11.956], [-6.174, 8.911, 10.313], [-4.63, 6.235, 10.31], [-3.086, 8.907, 10.313], [-3.087, 3.562, 10.312], [-1.542, 6.234, 10.321], [3.084, 3.564, 10.312], [-0.001, 3.564, 10.327], [-4.632, 11.583, 10.31], [1.541, 0.894, 10.321], [-4.629, 9.802, 10.313], [-3.084, 7.127, 10.31], [-6.17, 7.126, 10.313], [-1.54, 4.454, 10.312], [0.003, 7.124, 10.321], [0.001, 1.784, 10.312], [1.544, 4.455, 10.327], [-7.714, 9.802, 10.31], [3.085, 1.785, 10.321], [-6.172, 10.691, 8.665], [-4.629, 8.018, 8.665], [-3.086, 10.691, 8.665], [-3.086, 5.346, 8.665], [-1.543, 8.018, 8.665], [-1.543, 2.673, 8.665], [0.0, 5.346, 8.665], [0.0, 0.0, 8.665], [1.543, 2.673, 8.665], [-6.174, 8.909, 7.003], [-4.63, 6.236, 7.003], [-3.087, 8.909, 7.003], [1.542, 6.236, 7.003], [-1.544, 6.236, 7.003], [3.085, 3.563, 7.003], [-0.001, 3.563, 7.003], [-4.63, 11.582, 7.003], [1.542, 0.89, 7.003], [-4.629, 9.801, 7.002], [-3.086, 7.128, 7.002], [-6.172, 7.128, 7.002], [-1.542, 4.455, 7.002], [0.001, 7.128, 7.002], [0.001, 1.782, 7.002], [1.544, 4.455, 7.002], [-7.715, 9.801, 7.002], [3.087, 1.782, 7.002], [-6.173, 10.691, 5.5], [-4.63, 8.018, 5.5], [-3.086, 10.691, 5.5], [-3.086, 5.345, 5.5], [-1.543, 8.018, 5.5], [-1.543, 2.673, 5.5], [-0.0, 5.345, 5.5], [4.629, 2.673, 5.5], [1.543, 2.673, 5.5], [-2.459, 6.936, 15.579], [-3.859, 9.357, 15.571], [-5.259, 11.779, 15.578], [-6.645, 14.176, 15.585], [-8.022, 16.563, 15.585], [-0.146, 8.27, 15.578], [-1.544, 10.693, 15.57], [-7.571, 10.444, 15.578], [-8.954, 12.843, 15.585], [-10.331, 15.23, 15.585], [-2.924, 5.066, 17.685], [-4.309, 7.465, 17.667], [-5.699, 9.872, 17.661], [-7.094, 12.287, 17.665], [-8.488, 14.703, 17.667], [-0.623, 6.427, 17.665], [-2.018, 8.842, 17.661], [-3.408, 11.25, 17.667], [-4.793, 13.649, 17.684], [-6.173, 16.039, 17.694], [-2.47, 6.952, 19.69], [-3.859, 9.357, 19.69], [-5.248, 11.762, 19.69], [-6.636, 14.168, 19.69], [-8.025, 16.574, 19.69], [-0.155, 8.288, 19.69], [-1.544, 10.693, 19.69], [-7.562, 10.426, 19.69], [-8.951, 12.832, 19.69], [-10.34, 15.237, 19.69], [-2.933, 5.08, 21.652], [-4.322, 7.486, 21.652], [-5.71, 9.892, 21.652], [-7.099, 12.297, 21.652], [-8.488, 14.702, 21.652], [-0.618, 6.417, 21.652], [-2.007, 8.822, 21.652], [-3.396, 11.228, 21.652], [-4.785, 13.633, 21.652], [-6.173, 16.039, 21.652]]}, "notes_on_the_results": {"warnings": ["By PET-MAD's energies of known phases, these two would react, by 0.21 eV an atom. This is their contact before any new phase has grown."]}, "run_times": ["search of a film's placings with PET-MAD (121 atoms): 62 s on 16 vCPUs (AMD EPYC).", "r²SCAN+rVV10 relaxation of a slab, 5 runs (40 to 121 atoms): 30 to 982 s each on 16 vCPUs (AMD EPYC, Intel Xeon)."]}